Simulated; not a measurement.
{"formula": "Zr3Co2Al5", "space_group": "P4/mbm", "property": "magnetic ground state among collinear orders", "method": {"name": "r²SCAN", "program": "dft", "known_error": "On metals of V to Ni other than oxides and halides in our tests, it told rightly whether a magnet has a net moment or is an antiferromagnet in 82 of 96, made strong magnets' net moments 14% too large on average, and gave moments to 13 of 22 that have no magnetic order. Its competing phases and elements may have used any of our builds. Put on one zero, their energies agreed within 0.13 meV per atom in nine of ten, but about one magnetic run in fifty ended in another state."}, "notes": ["The moments are spins alone, and a site's is that within a sphere whose radius is about 0.4 of its atom's shortest bond.", "r²SCAN puts the magnetic metals Cr, Fe and Co too low in energy beside many of their compounds, so one that has been made can seem unstable, most of all where that element is among its competing phases.", "Plain r²SCAN's moments in the antiferromagnetic metals that we tested were about right where the measured ones are large, but 1 to 2 μB too high where those are about 2 μB or less. Plain r²SCAN also gives moments, small or large, to many metals that have no magnetic order."], "caution": "Some of these results are doubtful; see the notes after them.", "structure": {"cell": {"a": 8.964, "c": 4.02}, "sites": [["Zr", "2a", 0, 0, 0], ["Zr", "4g", 0.1751, 0.6751, 0], ["Co", "4g", 0.3789, 0.8789, 0], ["Al", "2c", 0, 0.5, 0.5], ["Al", "8j", 0.0673, 0.2176, 0.5]], "relaxed_in": "r²SCAN", "starting_structure": "a guess, made by putting other elements into another crystal's structure, and relaxing or resizing it with learned potentials"}, "values": {"magnetic_order": "antiferromagnetic", "kind_of_order_is_decided_in_this_method": false, "net_moment_μB_per_formula_unit": 0.0, "site_moments_μB": {"Co": [0.25, -0.25]}, "list_of_orders": [{"order": "the ground state's order (spins opposed in all of the Co–Co pairs at 5.04 Å and none at 5.06 Å)", "energy_meV_per_magnetic_atom": -1.4}, {"order": "no moments", "energy_meV_per_magnetic_atom": 0}]}, "ground_state": {"method": "r²SCAN", "program": "dft", "energy_above_hull_meV_per_atom": 10}, "notes_on_the_results": {"notes": ["By their coarse meshes of k-points, the list's energies can be several meV off.", "The magnetic order is undecided, since the lowest states are too close to rank with confidence. The values are for one of them. Spins are parallel out to 4.02 Å, and opposed in all of the Co–Co pairs at 5.04 Å and in none at 5.06 Å. The spins form (100) layers 2.3 Å apart, two up and two down. DFT often gives a metal weak moments that the real one lacks, so this one's may not be real.", "This is the lowest state found from 12 collinear starts. The list's distances and energies, per Co, are from rougher runs with fewer k-points, on the structure relaxed from parallel spins. With the full k-points, and relaxed only where that promised a gain, this state lies 1.2 meV per Co below the state without moments. Relaxing this order promised next to no gain, so its structure is the one to which the parallel start relaxed."]}}